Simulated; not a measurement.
{"formula": "HgAu2F8", "space_group": "P4/mcc", "property": "elastic stiffness", "method": {"name": "r²SCAN, from the stresses under strains of about 1% with the atoms relaxed, at 0 K", "program": "dft", "known_error": "In our tests of r²SCAN on semiconductors and insulators without moments, the bulk modulus was typically 6% from the measured one (167 crystals), and the shear modulus 4%, mostly too high (57)."}, "notes": ["The constants are the independent ones, in Voigt's notation, with x along a and y in the plane of a and b.", "The first three moduli are a polycrystal's, as Hill's means of Reuss's and Voigt's bounds, and they give the sound speeds and the Debye temperature. The hydrostatic bulk modulus is a single crystal's, in the limit of zero pressure. The minimum conductivity is Cahill's estimate of what vibrations alone would carry in the same solid fully disordered, at high temperature, and isn't the crystal's.", "An elastically stable crystal can still have unstable vibrations.", "The values leave out spin–orbit coupling.", "The remaining notes are on the crystal's structure and ground state.", "In our tests on compounds of Rh, Ir, Pd, Pt or Au with oxygen or a halogen, the gap in r²SCAN was typically 30 to 50% narrower than HSE06's, which may itself be too wide.", "With spin–orbit coupling a gap in r²SCAN is usually too narrow, so it needn't be nearer the real one than the gap without."], "caution": "The crystal's structure or ground state is in some doubt; see the notes after the results.", "structure": {"cell": {"a": 5.786, "c": 10.452}, "sites": [["Hg", "2a", 0, 0, 0.25], ["Au", "4e", 0, 0.5, 0], ["F", "16n", 0.152, 0.3131, 0.1286]], "relaxed_in": "r²SCAN", "starting_structure": "a measured one from the Crystallography Open Database"}, "values": {"bulk_modulus_GPa": 24.1, "shear_modulus_GPa": 16.1, "young_modulus_GPa": 39.6, "poisson_ratio": 0.23, "elastically_stable": true, "elastic_constants_GPa": {"C11": 38.6, "C12": 7.0, "C13": 19.8, "C33": 60.2, "C44": 18.5, "C66": 15.0}, "density_g_per_cm3": 7.08, "hydrostatic_bulk_modulus_GPa": 22.6, "bulk_modulus_bounds_GPa": [22.6, 25.6], "shear_modulus_bounds_GPa": [15.8, 16.5], "universal_anisotropy_index": 0.34, "bulk_over_shear_modulus": 1.5, "young_moduli_along_x_y_z_GPa": [32.1, 32.1, 43.0], "linear_compressibilities_along_x_y_z_per_TPa": [20.6, 20.6, 3.06], "longitudinal_sound_speed_km_per_s": 2.54, "transverse_sound_speed_km_per_s": 1.51, "mean_sound_speed_km_per_s": 1.67, "debye_temperature_K": 198, "minimum_lattice_thermal_conductivity_W_per_m_K": 0.49}, "ground_state": {"method": "r²SCAN", "program": "dft", "energy_above_hull_meV_per_atom": 0, "magnetic_order": "none"}, "notes_on_the_results": {"notes": ["The remaining notes are on the crystal's structure and ground state.", "Learned potentials relaxed some other structures of this formula and put them higher, and DFT didn't calculate them, so one may still be lower."]}, "run_times": {"this_property": ["r²SCAN relaxation in a fixed cell for the elastic constants, 5 runs (22 atoms, 75 k-points): from 7 s (1 step) to 20 s (4 steps) on 16 vCPUs (AMD EPYC), summing to 77 s."]}}